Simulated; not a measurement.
{"formula": "Sr2FeSbO6", "space_group": "P2_1/c", "property": "lattice thermal conductivity", "of": {"temperature_K": 600}, "method": {"name": "the phonons' Boltzmann equation with three-phonon, four-phonon and isotope scattering but none by spins, and wave-like tunnelling between branches, on forces from r²SCAN+U", "program": "The DFT code, phono3py 4.13 and FourPhonon 1.3, with our own scripts for the force constants", "known_error": "In our test of r²SCAN near 300 K on 7 crystals with such strongly damped phonons, it was typically a factor of 1.4 from the measured value, and mostly too low. None of those was a metal or a magnet, or held hydrogen."}, "notes": ["The crystal is taken as perfectly ordered, and any mixing of its elements on one kind of site, as in a solid solution, would usually lower the conductivity, and greatly if their masses differ widely.", "The conductivity is a mean over directions, for the perfect lattice as it is at 0 K, whether or not that survives to this temperature.", "The force constants were fitted to the forces in 36 randomly displaced supercells, with Born charges found by perturbation theory with PBEsol+U, on the crystal as relaxed in that, with a U of 3.5 eV on Fe.", "The strongest bonds set the cubic forces' share, which says little of a loosely held atom.", "The carriers' medians are weighted by the heat that each mode carries, and that of the free path needn't be the product of the other two. These medians follow whichever modes still carry the heat, so more scattering can raise them.", "Branches are counted from the lowest at each wavevector.", "The phonons' mesh has 315 wavevectors, and a listed mode's share of the heat is that of all its equivalent wavevectors together. The modes nearest Γ also stand for the longer waves that the mesh misses, so their shares, and those of the lowest frequencies, depend on the mesh. The four-phonon rates are sampled at random, so the lifetime and share of a mode that is scattered mostly that way can be far off.", "Tunnelling between branches is in the conductivity, and is left out of the shares of the heat and of the medians.", "An element's sites are numbered in the order in which the structure lists them.", "The heat capacity and the diffusivity too are the vibrations' alone.", "Wavevectors q are in the reciprocal axes of the conventional cell.", "The values leave out spin–orbit coupling.", "The remaining notes are on the crystal's structure and ground state.", "In our tests on oxides, the gap in r²SCAN with a U missed measured ones by 0.5 eV on average, and was about as often too wide as too narrow.", "r²SCAN+U can choose the wrong magnetic order, or give one to a crystal that really has none."], "caution": "Some of these results are doubtful; see the notes after them.", "values": {"conductivity_W_per_m_K": 1.8, "conductivity_by_axis_W_per_m_K": {"a": 1.9, "b": 1.9, "c": 1.8}, "principal_conductivities_W_per_m_K": [1.6, 1.9, 1.9], "isotopically_pure_conductivity_W_per_m_K": 1.8, "conductivity_in_100_nm_grains_W_per_m_K": 1.7, "conductivity_by_axis_within_one_100_nm_grain_W_per_m_K": {"a": 1.8, "b": 1.8, "c": 1.7}, "frequency_below_which_heat_is_carried_in_100_nm_grains_cm-1": {"50%": 95, "90%": 385}, "percent_of_heat_by_the_lowest_three_branches_in_100_nm_grains": 45, "lattice_thermal_diffusivity_mm2_per_s": 0.58, "isochoric_heat_capacity_MJ_per_m3_K": 3.12, "heat_carriers": {"median_free_path_nm": 1.8, "median_speed_km_per_s": 2.6, "median_lifetime_ps": 0.79, "percent_of_heat_capacity_that_carries_half_the_heat": 2.7}, "frequency_below_which_heat_is_carried_cm-1": {"50%": 89, "90%": 377}, "percent_of_heat_by_frequency_cm-1": {"0 to 100": 54, "100 to 200": 20, "200 to 300": 9, "300 to 400": 7, "400 to 500": 2, "500 to 600": 5, "over 600": 2}, "percent_of_heat_by_branch": {"1": 14, "2": 27, "3": 7, "4": 5, "5": 1, "6": 2, "7 to 60": 44}, "modes_that_carry_the_most_heat": [{"branch": 2, "at": "q = (0, 0, 1/5)", "equivalent_wavevectors": 2, "frequency_cm-1": 33, "speed_km_per_s": 3.8, "lifetime_ps": 15, "percent_of_heat": 4.3}, {"branch": 3, "at": "q = (0, 1/9, 0)", "equivalent_wavevectors": 2, "frequency_cm-1": 45, "speed_km_per_s": 6.6, "lifetime_ps": 4.4, "percent_of_heat": 2.8}, {"branch": 2, "at": "q = (1/7, 1/9, −3/35)", "equivalent_wavevectors": 4, "frequency_cm-1": 43, "speed_km_per_s": 3.8, "lifetime_ps": 5.6, "percent_of_heat": 2.6}, {"branch": 2, "at": "q = (1/7, 0, −3/35)", "equivalent_wavevectors": 2, "frequency_cm-1": 32, "speed_km_per_s": 3.9, "lifetime_ps": 6.8, "percent_of_heat": 2.2}, {"branch": 2, "at": "q = (1/7, 1/9, −2/7)", "equivalent_wavevectors": 4, "frequency_cm-1": 47, "speed_km_per_s": 3.7, "lifetime_ps": 4.4, "percent_of_heat": 2.0}, {"branch": 1, "at": "q = (1/7, 1/9, −3/35)", "equivalent_wavevectors": 4, "frequency_cm-1": 39, "speed_km_per_s": 3.8, "lifetime_ps": 3.2, "percent_of_heat": 1.5}, {"branch": 4, "at": "q = (1/7, 0, −2/7)", "equivalent_wavevectors": 2, "frequency_cm-1": 73, "speed_km_per_s": 6.1, "lifetime_ps": 2.0, "percent_of_heat": 1.5}, {"branch": 1, "at": "q = (0, 1/9, 1/5)", "equivalent_wavevectors": 4, "frequency_cm-1": 37, "speed_km_per_s": 3.8, "lifetime_ps": 2.9, "percent_of_heat": 1.3}], "heat_capacity_weighted_anharmonic_linewidth_percent_of_frequency": 7.1, "cubic_forces_at_classical_thermal_displacements_percent_of_harmonic": 21, "four_phonon_percent_of_heat_carrying_phonons_scattering": 25, "tunnelling_percent_of_conductivity": 43}, "structure": {"cell": {"a": 5.629, "b": 5.601, "c": 9.712, "beta": 125.43}, "sites": [["Sr", "4e", 0.2474, 0.0091, 0.7498], ["Fe", "2a", 0, 0, 0], ["Sb", "2d", 0.5, 0, 0.5], ["O", "4e", 0.2129, 0.2341, 0.4742], ["O", "4e", 0.2407, 0.738, 0.4742], ["O", "4e", 0.3019, 0.0032, 0.2523]], "relaxed_in": "r²SCAN+U (U = 2.5 eV on Fe)", "starting_structure": "a calculated one from the Alexandria database"}, "ground_state": {"method": "r²SCAN+U", "program": "dft", "energy_above_hull_meV_per_atom": 0, "magnetic_order": "antiferromagnetic"}, "notes_on_the_results": {"notes": ["The direction of the lowest principal value lies 12° from the normal to a and b.", "The forces are those of the antiferromagnetic state that was calculated, at 0 K. Its spins then have less symmetry than the crystal, so the fit averages the force constants over their domains, and misses the harmonic forces by 0.5%. Heat that the spins carry is left out, and so is their scattering of phonons. That scattering would lower the lattice's part, above all where the spins are disordered. In our test at 300 K, MnF₂, MnO and MnTe, and NiO and Fe₂O₃ with a U, came out at 0.7 to 1.4 times their measured conductivities, but Cr₂O₃ at 3.4 times.", "The conductivity would be 23% higher without four-phonon scattering, and 1% lower in the relaxation-time approximation.", "Our own correction for the longest sound waves, which phono3py's mesh samples poorly, gives 6% of the conductivity.", "The grains' walls are taken to scatter every phonon. The conductivity in grains includes 0.77 W/(m K) of tunnelling, which was calculated again with the walls' scattering added to the modes' widths. The values by axis within one grain include tunnelling.", "Tunnelling isn't calculated again for the mean values without four-phonon scattering and with one isotope of each element, but is held at 0.77 W/(m K).", "By the fitted force constants, the lowest optical mode at Γ is 47 cm⁻¹, with 60% of its kinetic energy on O (30% on O1 and 29% on O2) and 40% on Sr; and the lowest mode of the waves that double the cell, at q = (0, 0, 1/2), is 47 cm⁻¹, with 51% of its kinetic energy on O (25% on O2 and 25% on O1) and 41% on Sr. A mode can be low because its atoms are heavy, so these shares needn't show which atom is held most loosely.", "At 600 K its phonons are strongly damped. Heat then also shifts their frequencies, which is left out, and can change the value by a third or more.", "A separate calculation of its harmonic spectrum, by frozen waves, found no imaginary mode at its own wavevectors."]}, "run_times": {"this_property": ["Drawing of randomly displaced supercells: 3 s on 4 vCPUs (AMD EPYC).", "r²SCAN+U single point, 40 runs (spin-polarised): from 32 s (200 atoms, 2 k-points) to 3.0 min (200 atoms, 4 k-points) on 16 vCPUs, summing to 62 min.", "PBEsol+U single point, 2 runs (40 atoms, spin-polarised): 17 s (16 k-points) and 82 s (90 k-points) on 16 vCPUs (Intel Xeon).", "PBEsol+U relaxation (40 atoms, 16 k-points, spin-polarised, 7 steps): 29 s on 16 vCPUs (Intel Xeon).", "PBEsol+U single point with band energies, 2 runs (40 atoms, 90 k-points, spin-polarised): 96 s (bands at 30 k-points) and 1.8 min (bands at 89 k-points) on 16 vCPUs (Intel Xeon).", "PBEsol+U DFPT permittivity and Born charges with their ground state (40 atoms, 36 k-points, further k-points of its own for the field's response, spin-polarised): 4.4 min on 16 vCPUs (Intel Xeon).", "phono3py and FourPhonon, phonon Boltzmann transport with three-phonon scattering and randomly sampled four-phonon processes, after a fit of force constants to given forces (20 atoms, 315 three-phonon q-points): 5.1 min on 16 vCPUs (AMD EPYC).", "Together these used 21 vCPU-hours."]}}